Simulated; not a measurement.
{"formula": "Tl2Mn2Cl7", "space_group": "C2/m", "property": "relaxed structure and formation energy", "method": {"name": "r²SCAN+U+rVV10 (U = 1.7 eV on Mn)", "program": "our DFT code", "known_error": "On oxides and halides with a U in our tests, it missed measured formation enthalpies by 0.03 eV per atom and volumes by 2% on average. Its competing phases and elements may have used any of our builds. Put on one zero, their energies agreed within 0.13 meV per atom in nine of ten, but about one magnetic run in fifty ended in another state."}, "notes": ["A learned potential took the relaxation's first steps, and DFT finished it. No distortion of lower symmetry was looked for, except any that an order of spins or orbitals brings, so the crystal may be unstable against one.", "The values with spin–orbit coupling rest on a further run, with no atom moved and the spins started along c. All the others leave it out. In our tests on six compounds, our DFT code and VASP differed by 0.01 eV per atom on average in the coupling's effect on the formation energy.", "The hull is built from a list of measured and predicted phases of these elements, in the same method. Most of those were relaxed by a learned potential and then loosely by DFT, which in a few left the potential's cell as it was.", "The energies of the metals with a U, and of O₂, F₂ and Cl₂, each have a shift that is fitted to measured formation enthalpies.", "A label such as Cl1 counts that element's sites, in the structure's order.", "The formation energy is relative to hcp Tl, Mn's fitted energy and Cl₂'s fitted energy.", "Our list of phases has no other structure of this formula, so none was compared.", "Its gap is called direct or indirect in the zone of the magnetic cell, which is twice as large as the crystal's primitive cell and folds its bands.", "In our tests on five chlorides and bromides, the gap in r²SCAN with a U was up to 1.5 eV too narrow.", "r²SCAN+U+rVV10 can choose the wrong magnetic order, or give one to a crystal that really has none."], "caution": "Some of these results are doubtful; see the notes after them.", "values": {"formation_energy_eV_per_atom": -1.321, "energy_above_hull_meV_per_atom": 66, "band_gap_eV": 0.39, "gap_is_direct": false, "least_direct_gap_eV": 0.41, "density_g_per_cm3": 4.6, "volume_Å3_per_atom": 25.15, "magnetic_order": "antiferromagnetic", "kind_of_order_is_decided_in_this_method": true, "net_moment_μB_per_formula_unit": 0.0, "formation_energy_with_spin_orbit_eV_per_atom": -1.287, "band_gap_with_spin_orbit_eV": 0.39, "dimensions_of_bonding": 3, "is_polar": false, "nearest_neighbours_Å": {"Mn–Cl": 2.31, "Tl–Cl": 3.05}, "neighbours": {"Tl": "6 Cl at 3.05 to 3.51 Å and 1 Tl at 3.75 Å [4 more Cl at 3.81 Å]", "Mn": "6 Cl at 2.31 to 2.59 Å [MnCl₆ octahedron, uneven bonds, angles 86 to 94°]", "Cl1": "2 Mn at 2.42 Å (180° apart)", "Cl2": "1 Mn at 2.31 Å and 2 Tl at 3.35 Å", "Cl3": "1 Mn at 2.36 Å and 3 Tl (1 at 3.05 and 2 at 3.22 Å)", "Cl4": "3 Mn (1 at 2.48 and 2 at 2.59 Å) and 1 Tl at 3.51 Å"}, "shortest_distances_of_other_pairs_Å": {"Mn–Mn": 3.69}, "lowest_mixture_of_other_formulas": [{"formula": "TlMnCl3", "space_group": "Pnma", "share_of_atoms": 0.682, "formation_energy_eV_per_atom": -1.48, "structure_is_from": "the Materials Project"}, {"formula": "TlCl3", "space_group": "C2/m", "share_of_atoms": 0.182, "formation_energy_eV_per_atom": -0.855, "structure_is_from": "the Materials Project"}, {"formula": "MnCl2", "space_group": "R-3m", "share_of_atoms": 0.136, "formation_energy_eV_per_atom": -1.635, "structure_is_from": "the Materials Project"}], "energy_above_that_mixture_meV_per_atom": 66}, "structure": {"cell": {"a": 14.967, "b": 5.16, "c": 7.592, "beta": 109.3}, "sites": [["Tl", "4i", 0.4061, 0, 0.1137], ["Mn", "4i", 0.1608, 0, 0.4942], ["Cl", "2c", 0, 0, 0.5], ["Cl", "4i", 0.1007, 0, 0.1719], ["Cl", "4i", 0.2083, 0, 0.8225], ["Cl", "4i", 0.3277, 0, 0.501]], "relaxed_in": "r²SCAN+U+rVV10 (U = 1.7 eV on Mn)", "before_relaxation": {"source": "a calculated one from the Alexandria database", "space_group": "C2/m", "cell": {"a": 9.966, "b": 13.286, "c": 5.928, "beta": 97.73}, "sites": [["Tl", "4g", 0, 0.3015, 0], ["Mn", "4i", 0.226, 0, 0.4244], ["Cl", "2c", 0, 0, 0.5], ["Cl", "4i", 0.3893, 0, 0.7326], ["Cl", "8j", 0.2395, 0.153, 0.2637]]}}, "notes_on_the_results": {"notes": ["Through its 6 Cl, Tl shares edges with 4 Tl and 2 Mn, and corners with 4 Mn. Through its 6 Cl, Mn shares edges with 2 Tl and 2 Mn, and corners with 4 Tl and 3 Mn (Mn–Cl–Mn 173 to 180°).", "Occupations of the d shells' natural orbitals, out of 1 for each spin, with U = 1.7 eV on Mn: Mn, majority 1.00 × 3, 0.99, 0.82 and minority 0.17, 0.10, 0.05 × 2, 0.03.", "The electrons with a U may settle in several states, and this is the lowest that a search found in this cell.", "Spin–orbit coupling changes the gap by at most a third, and on average narrows the direct gaps by under a third of the least one, so the bands are taken not to be inverted by it."]}, "run_times": {"relaxation_and_ground_state": ["The learned potential PET-OMat, first guess at the structure, which DFT may not use (11 atoms): 11 s on 4 vCPUs (AMD EPYC).", "Our DFT code, r²SCAN+U+rVV10 single point, 2 runs (11 atoms, 24 k-points, spin-polarised): 16 to 20 s each on 4 vCPUs (Intel Xeon).", "Our DFT code, r²SCAN+U+rVV10 single point, 53 runs (spin-polarised): from 6 s (22 atoms, 12 k-points, light settings) to 31 s (22 atoms, 70 k-points, light settings) on 16 vCPUs, summing to 16 min.", "Our DFT code, r²SCAN+U+rVV10 search for the lowest filling of the orbitals, 3 runs (spin-polarised, light settings): from 32 s (11 atoms, 12 k-points) to 44 s (22 atoms, 6 k-points) on 4 vCPUs (Intel Xeon), summing to 1.9 min.", "Our DFT code, r²SCAN+U+rVV10 relaxation, 20 runs (spin-polarised): from 17 s (22 atoms, 36 k-points, 2 steps) to 5.8 min (22 atoms, 64 k-points, 25 steps) on 16 vCPUs, summing to 29 min.", "Our DFT code, r²SCAN+U+rVV10 single point with band energies, 3 runs (22 atoms, spin-polarised): from 26 s (24 k-points, bands at 14 k-points) to 2.8 min (192 k-points, bands at 180 k-points) on 16 vCPUs, summing to 5.0 min.", "Our DFT code, r²SCAN+U+rVV10+SOC single point with band energies, 2 runs (22 atoms, 24 k-points): 36 s (with a search for the band edges over many further k-points) and 1.7 min (bands at 14 k-points) on 16 vCPUs (Intel Xeon).", "Together these used 14 vCPU-hours."]}}